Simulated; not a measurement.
{"formula": "LaCo2Ge", "space_group": "P6_3/mmc", "property": "magnetic ground state among collinear orders", "method": {"name": "r²SCAN", "program": "dft", "known_error": "On metals of V to Ni other than oxides and halides in our tests, it told rightly whether a magnet has a net moment or is an antiferromagnet in 82 of 96, made strong magnets' net moments 14% too large on average, and gave moments to 13 of 22 that have no magnetic order. Its competing phases and elements may have used any of our builds. Put on one zero, their energies agreed within 0.13 meV per atom in nine of ten, but about one magnetic run in fifty ended in another state."}, "notes": ["The moments are spins alone, and a site's is that within a sphere whose radius is about 0.4 of its atom's shortest bond.", "Moments that are too large can reverse the polarisation's sign, as they do in iron.", "r²SCAN puts the magnetic metals Cr, Fe and Co too low in energy beside many of their compounds, so one that has been made can seem unstable, most of all where that element is among its competing phases.", "In our tests r²SCAN made most magnetic metals' net moments too large, a few by over half. A weak moment can be several times too large, and even a large one may not be real."], "caution": "Some of these results are doubtful; see the notes after them.", "values": {"magnetic_order": "ferromagnetic", "kind_of_order_is_decided_in_this_method": true, "net_moment_μB_per_formula_unit": 2.85, "magnetisation_T": 0.43, "site_moments_μB": {"La": -0.12, "Co": 1.64}, "spin_polarisation_at_fermi_level_percent": -53, "list_of_orders": [{"order": "parallel spins", "energy_meV_per_magnetic_atom": 0}, {"order": "spins opposed in none of the Co–Co pairs at 2.43 Å, all at 4.71 Å and none at 4.81 Å", "energy_meV_per_magnetic_atom": 7.4}, {"order": "spins opposed in 1/3 of the Co–Co pairs at 2.43 Å, none at 4.71 Å and 2/3 at 4.81 Å", "energy_meV_per_magnetic_atom": 64}, {"order": "spins opposed in 1/3 of the Co–Co pairs at 2.43 Å, all at 4.71 Å and all at 4.81 Å", "energy_meV_per_magnetic_atom": 105}, {"order": "spins opposed in all of the Co–Co pairs at 2.43 Å, all at 4.71 Å and all at 4.81 Å (0.3 μB on Co)", "energy_meV_per_magnetic_atom": 187}]}, "structure": {"cell": {"a": 4.158, "c": 10.257}, "sites": [["La", "2c", "1/3", "2/3", 0.25], ["Co", "4f", "1/3", "2/3", 0.5206], ["Ge", "2a", 0, 0, 0]], "relaxed_in": "r²SCAN", "starting_structure": "a calculated one from the Alexandria database"}, "ground_state": {"method": "r²SCAN", "program": "dft", "energy_above_hull_meV_per_atom": 193}, "notes_on_the_results": {"notes": ["By their coarse meshes of k-points, the list's energies can be several meV off.", "The polarisation is averaged over about 0.1 eV, and is negative since it favours the minority spin.", "This is the lowest state found from 11 collinear starts. The list's distances and energies, per Co, are from rougher runs with fewer k-points, on the structure relaxed from parallel spins. With the two compared states relaxed and with the full k-points, the best other state lies 6.5 meV per Co higher. The list leaves out further states, from +106 up."]}}